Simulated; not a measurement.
{"formula": "Nb2NiS4", "space_group": "Pnnm", "property": "band gap", "method": {"name": "HSE06, without phonons or spin–orbit coupling", "program": "dft", "known_error": "In our tests HSE06 left no gap in two magnets that are measured to have one of about 1 eV or more."}, "notes": ["The calculation keeps the crystal's symmetry, so it could miss a gap that needs orbitals or charges to order, or atoms to pair.", "The remaining notes are on the crystal's structure and ground state.", "r²SCAN can give a metal moments that are too large, or that the real one lacks, and can choose the wrong order."], "caution": "The crystal's structure or ground state is in some doubt; see the notes after the results.", "values": {"band_gap_eV": 0.0}, "structure": {"cell": {"a": 5.78, "b": 11.955, "c": 3.369}, "sites": [["Ni", "2a", 0, 0, 0], ["Nb", "4g", 0.0048, 0.2529, 0], ["S", "4g", 0.3281, 0.8803, 0], ["S", "4g", 0.3294, 0.6184, 0]], "relaxed_in": "r²SCAN", "starting_structure": "a guess, made by putting other elements into another crystal's structure, and relaxing or resizing it with learned potentials"}, "ground_state": {"method": "r²SCAN", "program": "dft", "energy_above_hull_meV_per_atom": 0, "band_gap_eV": 0.0, "magnetic_order": "antiferromagnetic"}, "notes_on_the_results": {"notes": ["The bands touch, cross or nearly do, so any gap is under 0.05 eV.", "The band edges aren't followed once the gap has closed, so how far the bands overlap or have crossed is unknown.", "The remaining notes are on the crystal's structure and ground state.", "The ground state's bands, in r²SCAN, touch or overlap only slightly, and that functional can close a real gap."]}, "run_times": {"this_property": ["HSE06 single point with band energies, 2 runs (28 atoms, 32 k-points, spin-polarised): 2.0 min (bands at 4 k-points) and 2.2 min (bands at 5 k-points) on 32 vCPUs (AMD EPYC).", "PBEsol+U single point, 2 runs (28 atoms, 6 k-points, spin-polarised): 15 to 20 s each on 4 vCPUs (AMD EPYC).", "PBEsol+U search for the lowest filling of the orbitals (28 atoms, 6 k-points, spin-polarised, light settings): 2.9 min on 4 vCPUs (AMD EPYC).", "HSE06 single point with band energies (28 atoms, 32 k-points, bands at 5 k-points, spin-polarised): 12 min on 32 vCPUs (AMD EPYC).", "Together these used 8.9 vCPU-hours."]}}